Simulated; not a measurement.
{"formula": "Sr3Ca3Au4", "space_group": "Amm2", "property": "surface energy and work function", "of": {"face": "(0 1 1)", "terminations": ["half a plane of Ca, with Au at 1.14 Å and Sr at 1.37 Å beneath it as cut", "half a plane of Ca, with Au at 1.13 Å and Sr at 1.30 Å beneath it as cut"]}, "method": {"name": "r²SCAN on a slab", "program": "dft", "known_error": "In our r²SCAN tests, work functions were 0.2 eV too low on average and up to 0.7 (37 faces of 16 crystals), and five elements' mean surface energies within 21% of measurement; compounds' are untested."}, "notes": ["The surface stress is rough: in our test on one face of a metal, it went from 0.8 to 1.9 N/m with the mesh and the thickness.", "The cut leaves half of one plane on each side, and a face that ends in a whole plane can have very different values.", "The cut breaks 11.0 Sr–Au (3.31 to 3.35 Å), 8.2 Sr–Ca (3.78 to 3.82 Å), 5.5 Ca–Au (3.11 to 3.30 Å), 2.7 Au–Au (3.21 Å), 2.7 Ca–Ca (3.74 Å) and 2.7 Sr–Sr (3.77 Å) bonds per nm², for the two new faces together.", "The slab's two sides differ, so its energy and stress are their means, and any pair of numbers is in the order of the terminations.", "The slab is bare and stoichiometric. A learned potential (PET-OMat) chose its cut and starting positions, from which r²SCAN relaxed it, with its middle held. A reconstruction may have been missed, and no other thickness was tried.", "The values leave out spin–orbit coupling."], "structure": {"cell": {"a": 4.45, "b": 11.527, "c": 11.587}, "sites": [["Sr", "2a", 0, 0, 0], ["Sr", "4d", 0, 0.1635, 0.3409], ["Ca", "2a", 0, 0, 0.6755], ["Ca", "4e", 0.5, 0.2467, 0.5915], ["Au", "2b", 0.5, 0, 0.2054], ["Au", "2b", 0.5, 0, 0.4827], ["Au", "4e", 0.5, 0.1292, 0.835]], "relaxed_in": "r²SCAN", "starting_structure": "a calculated one from the Alexandria database", "slab": {"atoms": 40, "thickness_A": 16.3, "surface_cell": {"a": 4.45, "b": 16.34, "gamma": 90.0}}}, "values": {"mean_surface_energy_J_per_m2": 0.59, "work_function_eV": [2.72, 2.71], "mean_tensile_surface_stress_averaged_over_directions_N_per_m": 0.6, "outer_atoms_move_out_from_slab_middle_A": [{"Ca": -0.01}, {"Ca": -0.04}]}, "ground_state": {"method": "r²SCAN", "program": "dft", "energy_above_hull_meV_per_atom": 23, "magnetic_order": "none"}, "notes_on_the_results": {"notes": ["Another cut of this face gives 0.57 J/m², as the mean of its two sides."]}, "run_times": {"this_property": ["The learned potential PET-OMat, first guess at the structure, which DFT may not use (10 atoms): 8 s on 4 vCPUs (AMD EPYC).", "The learned potential PET-OMat, screening and relaxations of candidate slabs, 3 runs (at most 112 atoms): from 52 s (1 face) to 2.7 min (13 faces) on 16 vCPUs, summing to 4.5 min.", "r²SCAN relaxation in a fixed cell, 6 runs (cell with vacuum): from 66 s (20 atoms, 45 k-points, 4 steps) to 3.2 min (40 atoms, 27 k-points, 5 steps) on 16 vCPUs (Intel Xeon), summing to 12 min.", "r²SCAN single point, 10 runs: from 24 s (10 atoms, 728 k-points) to 3.6 min (40 atoms, 52 k-points, cell with vacuum) on 16 vCPUs, summing to 20 min.", "Together these used 9.9 vCPU-hours.", "These runs were for 6 cuts of its faces together."]}}